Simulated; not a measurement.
{"formula": "La2Ir3PtSb4", "space_group": "P-4m2", "property": "Bader charges", "method": {"name": "r²SCAN, with Bader's analysis of the density", "program": "our DFT code", "known_error": "In our tests on over 100 crystals, our DFT code's and VASP's mean charges of an element differed by 0.01 e in the median, and by about 0.3 e at most, in perchlorates, where our DFT code's match a calculation with all the electrons."}, "notes": ["Sites are numbered by element in the order of the structure's list, and are given only where an element's atoms differ by 0.05 e or more.", "A Bader charge is not an oxidation state: in a salt it's usually smaller, and in an alloy it also counts how the atoms share the space.", "Our own script averages the atoms' charges, and gives any maximum of the density on a bond between two like atoms of a non-metal or metalloid to those atoms.", "Electrons between the atoms, as in an electride, count as an atom's unless the density has a maximum there.", "The values leave out spin–orbit coupling."], "structure": {"cell": {"a": 4.644, "c": 10.286}, "sites": [["La", "2g", 0, 0.5, 0.2467], ["Ir", "1a", 0, 0, 0], ["Ir", "2g", 0, 0.5, 0.6177], ["Pt", "1b", 0.5, 0.5, 0], ["Sb", "1c", 0.5, 0.5, 0.5], ["Sb", "1d", 0, 0, 0.5], ["Sb", "2g", 0, 0.5, 0.8696]], "relaxed_in": "r²SCAN", "starting_structure": "a calculated one from the Alexandria database"}, "values": {"mean_charges_e": {"La": 1.63, "Ir": -1.21, "Pt": -0.96, "Sb": 0.33}, "charges_of_unlike_sites_e": {"Ir1": -1.01, "Ir2": -1.31}, "mean_basin_volumes_Å3": {"La": 22.2, "Ir": 24.0, "Pt": 23.1, "Sb": 20.6}}, "ground_state": {"method": "r²SCAN", "program": "our DFT code", "energy_above_hull_meV_per_atom": 42, "magnetic_order": "none"}, "run_times": {"this_property": ["Our DFT code, r²SCAN single point with Bader charges (10 atoms, 384 k-points): 48 s on 4 vCPUs (AMD EPYC)."]}}